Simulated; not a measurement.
{"layers_of": "Al(CH3)", "formula": "AlCH3", "series": "Only the coverage changes.", "face": "NiAl(100)", "about": "Part of a network of reactions for the thermal atomic layer deposition of NiAl on itself. The slab was cut from the crystal at rev-vdW-DF2's lattice (a = 2.881 Å), and is 8.6 Å thick, with its lowest 57% of atoms held and Al outermost. In rev-vdW-DF2 its surface energy is 26% above that of the lowest face that was tried, (110), at chemical potentials midway between those of the film's equilibria with its two neighbouring solids. In rev-vdW-DF2's tests of this slab with Cl, CO and an adatom, a finer k-mesh than the energies' moved an energy of adsorption by up to 0.02 eV (1.4%), a wider cell (where the site was the same) by 0.007 eV (0.4%), and more held layers by 0.03 eV (1.9%), where the percentages are of those energies' mean size.", "method": "Plane-wave PAW DFT in our DFT code. rev-vdW-DF2 made the structures and vibrations, from starts that learned potentials proposed, and r²SCAN+rVV10, optB88-vdW and RPBE are single points on those structures. optB88-vdW is close kin to rev-vdW-DF2, so their agreement shows little. RPBE has no dispersion, so it binds large fragments too weakly, to the slab and to each other. A star marks what is adsorbed. Energies are electronic, with no zero-point energy unless they say so. PET-MAD ran with D3 dispersion. The slab is Al48Ni36, with its lowest 48 atoms held, in a cell of 1.00 nm² by 27.5 Å, with a dipole correction. Its k-mesh is 2×2 shifted for structures and 3×3 shifted for energies, which are extrapolated from a Gaussian smearing of 0.2 eV. Each energy had a search for lower electronic states. rev-vdW-DF2's also tested for a magnet, and the other methods have spin only where it found one. Each layer is the lowest that was found with every copy whole and touching the slab, and with no atom of the slab over about 1.8 Å from its site. It has to repeat with the cell, so an order that doesn't fit is missed. Copies may not come within bonding distance, of about 1.25 single bonds, except by metal, Si or B atoms, or as bare P. Nothing here tests a layer against breaking up, or against a compound of the film.", "known_errors": ["Against 9 binding energies of H, O and small molecules on Ru, Rh and Ir, derived from measurements, the mean absolute error was 0.33 eV (29% of the mean size) in rev-vdW-DF2, 0.49 (43%) in r²SCAN+rVV10, 0.33 (29%) in optB88-vdW and 0.29 (25%) in RPBE. In rev-vdW-DF2, all of them were too strong. RPBE's error is mostly that of NH₃ and two alkanes, which it binds too weakly or not at all. In rev-vdW-DF2, 7 differences between them of over 0.2 eV (0.61 on average) were 25% off, and 100% had the right sign. So rev-vdW-DF2 missed our pass mark (0.2 eV and 25%, with differences under 50% off and 85% right in sign). Trends between faces are barely tested. No measured case had a halogen, a precursor or a large ligand, or was on Mo or a compound.", "Against the 7 densest layers seen in vacuum on Ru and Rh, the mean absolute error was 0.10 of a layer (17% of the mean size) in rev-vdW-DF2, 0.14 (23%) in r²SCAN+rVV10, 0.10 (17%) in optB88-vdW and 0.08 (14%) in RPBE. Ours end where one more molecule binds by under 30 kT, partly at assumed temperatures, and Cl's and Br's were 56% and 31% too dense in rev-vdW-DF2, though slow sticking may limit the measured ones. Against 2 measured falls of binding with coverage on Ru, the mean absolute error was 0.18 eV (41% of the mean size) in rev-vdW-DF2, 0.15 (34%) in r²SCAN+rVV10, 0.18 (40%) in optB88-vdW and 0.07 (16%) in RPBE. So rev-vdW-DF2 met our pass mark (20% in the layers, and 0.2 eV and 50% in the falls). No measured case was of a large ligand, or on Mo or a compound.", "For 42 random fragments and faces, a search twice as long from another seed differed by 0.010 eV a copy on average over 216 counts (4% of their mean change with coverage), and 0.24 at worst, where no atom of the slab had moved by over 0.8 Å. Where one had, it was 0.037 eV a copy on average over 69 counts (11% of their mean change with coverage), and 0.23 at worst.", "In 54 random cases with no spin in the narrower cells, VASP's r²SCAN+rVV10 gave the changes in a copy's mean energy with coverage within 0.011 eV of this program's on average (2.4% of their mean size), and 0.05 eV at worst."], "search": "At each count the learned potential PET-MAD began 80 to 96 relaxations, of ordered and random arrangements and of changes to the lowest. Another learned potential also ranked the lowest, with short anneals. DFT relaxed up to 4 of each count, and a lower one may exist.", "reaction": "Al(solid) + CH4(g) → Al(CH3)* + 0.5 H2(g)", "how_to_read": "A further copy's energy is the mean for those added since the row before. Structures have z from the clean slab's highest atom, and leave out H. Distances between copies leave out H. Only the last listed copy vibrates, with everything else still, and it needn't be a typical one.", "clean_face_in_rev-vdW-DF2": {"sides_Å": [[10.39, 0.0], [-3.99, 9.59]], "repeats_of_its_smallest_cell": 12, "work_function_eV": 4.22, "highest_atoms_Å": "Ni 2.40 8.79 -1.36; Ni 4.79 7.19 -1.37; Ni 7.19 5.59 -1.36; Ni -1.60 7.99 -1.37; Ni 0.80 6.39 -1.37; Ni 3.20 4.79 -1.37; Ni 5.59 3.20 -1.37; Ni 7.99 1.60 -1.36; Ni -0.80 4.00 -1.36; Ni 1.60 2.40 -1.36; Ni 3.99 0.80 -1.37; Ni 0.00 0.00 -1.37; Al 2.80 6.79 0.00; Al 5.19 5.19 0.00; Al 7.59 3.59 0.00; Al -1.20 5.99 0.00; Al 1.20 4.40 0.00; Al 3.60 2.80 0.00; Al 5.99 1.20 0.00; Al 4.39 9.19 0.00; Al -0.40 2.00 0.00; Al 2.00 0.40 0.00; Al 0.40 8.39 0.00; Al 6.79 7.59 0.00"}, "layers": [{"copies": 1, "per_nm²": 1.0, "each_further_copy_eV": {"rev-vdW-DF2": -0.55, "r²SCAN+rVV10": -0.5, "optB88-vdW": -0.69, "RPBE": -0.44, "range": "0.25 eV, 46% of their mean size (0.19 eV without RPBE)", "signs": "agree"}, "in_rev-vdW-DF2": {"copies_by_their_bonds": {"Al to 4 Al": 1}, "bonds_to_the_slab_Å": {"Al–Al": "2.69"}, "mean_bader_charge_e": 0.27, "work_function_eV": 4.42, "largest_move_of_a_slab_atom_Å": 0.23, "the_last_copy's_wavenumbers_cm-1": "37 65 78 170 172 207 612 631 632 1156 1398 1399 2935 3015 3015", "structure_Å": "Al 0.80 6.39 1.93; C 0.79 6.38 3.91"}}, {"copies": 2, "per_nm²": 2.0, "each_further_copy_eV": {"rev-vdW-DF2": -0.46, "r²SCAN+rVV10": -0.43, "optB88-vdW": -0.6, "RPBE": -0.33, "range": "0.27 eV, 59% of their mean size (0.17 eV without RPBE)", "signs": "agree"}, "mean_of_all_copies_eV": {"rev-vdW-DF2": -0.5, "r²SCAN+rVV10": -0.47, "optB88-vdW": -0.64, "RPBE": -0.38}, "in_rev-vdW-DF2": {"copies_by_their_bonds": {"Al to 4 Al": 2}, "bonds_to_the_slab_Å": {"Al–Al": "2.69"}, "to_the_nearest_other_copy_Å": "5.76", "mean_bader_charge_e": 0.23, "work_function_eV": 4.54, "largest_move_of_a_slab_atom_Å": 0.26, "the_last_copy's_wavenumbers_cm-1": "51 70 74 169 170 207 614 630 631 1157 1398 1399 2933 3012 3014", "structure_Å": "Al -0.80 3.99 1.92; C -0.81 3.99 3.90; Al 2.40 8.78 1.92; C 2.39 8.77 3.90"}}, {"copies": 4, "per_nm²": 4.0, "each_further_copy_eV": {"rev-vdW-DF2": -0.33, "r²SCAN+rVV10": -0.41, "optB88-vdW": -0.42, "RPBE": -0.06, "range": "0.36 eV, 118% of their mean size (0.09 eV without RPBE)", "signs": "agree"}, "mean_of_all_copies_eV": {"rev-vdW-DF2": -0.42, "r²SCAN+rVV10": -0.44, "optB88-vdW": -0.53, "RPBE": -0.22}, "in_rev-vdW-DF2": {"copies_by_their_bonds": {"Al to 4 Al": 4}, "bonds_to_the_slab_Å": {"Al–Al": "2.70 to 2.77"}, "to_the_nearest_other_copy_Å": "2.91", "contacts_of_bonding_length_between_copies": {"Al–Al": 2}, "mean_bader_charge_e": 0.08, "work_function_eV": 4.55, "largest_move_of_a_slab_atom_Å": 0.22, "the_last_copy's_wavenumbers_cm-1": "69 107 119 154 174 207 603 624 639 1154 1393 1394 2932 3010 3019", "structure_Å": "Al 5.58 3.21 1.91; C 5.34 3.37 3.86; Al 8.78 8.00 1.91; C 8.53 8.16 3.86; Al 0.81 6.38 1.91; C 1.06 6.23 3.86; Al 8.00 1.59 1.91; C 8.25 1.43 3.86"}}, {"copies": 6, "per_nm²": 6.0, "each_further_copy_eV": {"rev-vdW-DF2": -0.11, "r²SCAN+rVV10": -0.14, "optB88-vdW": -0.2, "RPBE": 0.38, "range": "0.58 eV, 280% of their mean size (0.09 eV without RPBE)", "signs": "differ, but only by RPBE's"}, "mean_of_all_copies_eV": {"rev-vdW-DF2": -0.32, "r²SCAN+rVV10": -0.34, "optB88-vdW": -0.42, "RPBE": -0.02}, "in_rev-vdW-DF2": {"copies_by_their_bonds": {"Al to 4 Al": 6}, "bonds_to_the_slab_Å": {"Al–Al": "2.73 to 2.76"}, "to_the_nearest_other_copy_Å": "2.89", "contacts_of_bonding_length_between_copies": {"Al–Al": 3}, "mean_bader_charge_e": 0.09, "work_function_eV": 4.55, "largest_move_of_a_slab_atom_Å": 0.13, "the_last_copy's_wavenumbers_cm-1": "107 136 149 168 186 194 600 628 638 1151 1390 1392 2936 3018 3023", "structure_Å": "Al 1.60 2.40 1.86; C 1.75 2.63 3.82; Al 2.40 8.79 1.86; C 2.56 9.03 3.82; Al 6.39 9.58 1.86; C 6.22 9.34 3.82; Al 0.80 6.39 1.86; C 0.63 6.15 3.82; Al 5.59 3.19 1.86; C 5.43 2.95 3.82; Al 7.19 5.60 1.86; C 7.35 5.83 3.82"}}, {"copies": 7, "per_nm²": 7.0, "each_further_copy_eV": {"rev-vdW-DF2": 0.23, "r²SCAN+rVV10": 0.2, "optB88-vdW": 0.16, "RPBE": 0.86, "range": "0.70 eV, 193% of their mean size (0.07 eV without RPBE)", "signs": "agree"}, "mean_of_all_copies_eV": {"rev-vdW-DF2": -0.24, "r²SCAN+rVV10": -0.26, "optB88-vdW": -0.34, "RPBE": 0.11}, "in_rev-vdW-DF2": {"copies_by_their_bonds": {"Al to 4 Al": 7}, "bonds_to_the_slab_Å": {"Al–Al": "2.68 to 2.84"}, "to_the_nearest_other_copy_Å": "2.91 to 3.68", "contacts_of_bonding_length_between_copies": {"Al–Al": 5}, "mean_bader_charge_e": 0.07, "work_function_eV": 4.49, "largest_move_of_a_slab_atom_Å": 0.17, "the_last_copy's_wavenumbers_cm-1": "120 141 151 161 201 207 598 629 636 1148 1390 1396 2937 3019 3022", "structure_Å": "Al 1.56 2.43 1.86; C 1.35 2.57 3.83; Al 5.54 3.05 1.86; C 5.07 2.91 3.78; Al 0.89 6.40 1.86; C 1.11 6.24 3.82; Al 7.15 5.62 1.86; C 7.49 5.40 3.81; Al 4.70 7.25 1.86; C 4.60 7.33 3.84; Al -1.49 8.09 1.86; C -1.53 8.59 3.77; Al 8.02 1.52 1.86; C 8.25 1.38 3.82"}}, {"copies": 8, "per_nm²": 8.0, "each_further_copy_eV": {"rev-vdW-DF2": 0.54, "r²SCAN+rVV10": 0.38, "optB88-vdW": 0.52, "RPBE": 1.31, "range": "0.93 eV, 135% of their mean size (0.16 eV without RPBE)", "signs": "agree"}, "mean_of_all_copies_eV": {"rev-vdW-DF2": -0.14, "r²SCAN+rVV10": -0.18, "optB88-vdW": -0.23, "RPBE": 0.26}, "in_rev-vdW-DF2": {"copies_by_their_bonds": {"Al to 4 Al": 8}, "bonds_to_the_slab_Å": {"Al–Al": "2.69 to 2.88"}, "to_the_nearest_other_copy_Å": "2.93 to 3.45", "contacts_of_bonding_length_between_copies": {"Al–Al": 8}, "mean_bader_charge_e": 0.04, "work_function_eV": 4.41, "largest_move_of_a_slab_atom_Å": 0.19, "the_last_copy's_wavenumbers_cm-1": "136 144 157 180 190 252 599 627 633 1151 1398 1407 2975 3055 3055", "structure_Å": "Al 2.36 8.81 1.86; C 1.95 9.04 3.79; Al 4.81 7.21 1.88; C 4.85 7.26 3.87; Al -1.57 8.10 1.86; C -1.71 8.56 3.78; Al 0.76 6.29 1.86; C 0.82 5.88 3.79; Al 5.52 3.12 1.86; C 5.11 3.02 3.79; Al 8.09 1.66 1.85; C 8.56 1.71 3.78; Al 7.23 5.56 1.86; C 7.59 5.27 3.79; Al 1.59 2.39 1.87; C 1.56 2.35 3.85"}}, {"copies": 9, "per_nm²": 9.0, "each_further_copy_eV": {"rev-vdW-DF2": 0.98, "r²SCAN+rVV10": 0.79, "optB88-vdW": 1.0, "RPBE": 1.86, "range": "1.07 eV, 92% of their mean size (0.21 eV without RPBE)", "signs": "agree"}, "mean_of_all_copies_eV": {"rev-vdW-DF2": -0.02, "r²SCAN+rVV10": -0.07, "optB88-vdW": -0.09, "RPBE": 0.43}, "in_rev-vdW-DF2": {"copies_by_their_bonds": {"Al to 4 Al": 9}, "bonds_to_the_slab_Å": {"Al–Al": "2.65 to 2.96"}, "to_the_nearest_other_copy_Å": "2.93 to 2.97", "contacts_of_bonding_length_between_copies": {"Al–Al": 12}, "mean_bader_charge_e": 0.02, "work_function_eV": 4.34, "largest_move_of_a_slab_atom_Å": 0.15, "the_last_copy's_wavenumbers_cm-1": "134 185 193 209 227 264 582 633 635 1145 1398 1409 2998 3080 3107", "structure_Å": "Al 7.10 5.45 1.88; C 6.75 4.93 3.77; Al 3.23 4.60 1.88; C 3.15 4.25 3.83; Al 0.94 6.42 1.85; C 1.22 6.99 3.74; Al -1.56 8.05 1.87; C -1.80 7.69 3.82; Al 7.79 1.55 1.88; C 7.50 1.34 3.83; Al 4.08 0.93 1.88; C 4.19 1.10 3.85; Al -0.76 3.93 1.87; C -0.47 3.95 3.84; Al 4.72 7.20 1.87; C 4.62 7.47 3.84; Al -0.02 0.14 1.85; C 0.38 0.62 3.74"}}, {"copies": 10, "per_nm²": 10.0, "each_further_copy_eV": {"rev-vdW-DF2": 2.23, "r²SCAN+rVV10": 2.09, "optB88-vdW": 2.27, "RPBE": 3.19, "range": "1.10 eV, 45% of their mean size (0.18 eV without RPBE)", "signs": "agree"}, "mean_of_all_copies_eV": {"rev-vdW-DF2": 0.21, "r²SCAN+rVV10": 0.14, "optB88-vdW": 0.14, "RPBE": 0.71}, "in_rev-vdW-DF2": {"copies_by_their_bonds": {"Al to 4 Al": 10}, "bonds_to_the_slab_Å": {"Al–Al": "2.64 to 2.98"}, "to_the_nearest_other_copy_Å": "2.86 to 2.95", "contacts_of_bonding_length_between_copies": {"Al–Al": 16}, "mean_bader_charge_e": -0.01, "work_function_eV": 4.25, "largest_move_of_a_slab_atom_Å": 0.15, "the_last_copy's_wavenumbers_cm-1": "124 180 190 246 291 349 572 618 635 1146 1403 1414 3024 3102 3131", "structure_Å": "Al 2.22 8.93 1.93; C 1.76 9.03 3.88; Al 7.15 5.42 1.90; C 7.00 5.09 3.85; Al 3.36 4.55 1.88; C 3.87 4.27 3.78; Al 0.97 6.25 1.93; C 1.44 6.15 3.87; Al -1.57 8.01 1.89; C -1.59 7.56 3.83; Al 7.88 1.69 1.86; C 7.41 1.92 3.79; Al 3.83 1.05 1.88; C 3.33 1.32 3.78; Al -0.69 3.90 1.86; C -0.22 3.67 3.78; Al 4.77 7.17 1.89; C 4.79 7.62 3.83; Al 0.04 0.17 1.90; C 0.19 0.51 3.85"}}, {"copies": 11, "per_nm²": 11.0, "each_further_copy_eV": {"rev-vdW-DF2": 3.35, "r²SCAN+rVV10": 3.32, "optB88-vdW": 3.43, "RPBE": 4.35, "range": "1.03 eV, 29% of their mean size (0.11 eV without RPBE)", "signs": "agree"}, "mean_of_all_copies_eV": {"rev-vdW-DF2": 0.49, "r²SCAN+rVV10": 0.43, "optB88-vdW": 0.44, "RPBE": 1.04}, "in_rev-vdW-DF2": {"copies_by_their_bonds": {"Al to 4 Al": 10, "Al to 2 Al": 1}, "bonds_to_the_slab_Å": {"Al–Al": "2.68 to 2.87"}, "to_the_nearest_other_copy_Å": "2.82 to 2.96", "contacts_of_bonding_length_between_copies": {"Al–Al": 19}, "mean_bader_charge_e": -0.04, "work_function_eV": 4.09, "largest_move_of_a_slab_atom_Å": 0.12, "the_last_copy_is_bonded": "Al to 4 Al", "the_last_copy's_wavenumbers_cm-1": "145 187 210 251 353 444 583 620 661 1153 1403 1430 3011 3087 3222", "structure_Å": "Al 1.63 2.39 1.86; C 2.03 2.49 3.82; Al 8.03 1.57 1.82; C 7.64 1.83 3.73; Al 0.00 6.92 2.37; C -0.07 6.97 4.42; Al 10.44 -0.04 1.89; C 10.40 -0.01 3.89; Al 3.14 4.83 1.72; C 2.35 5.36 3.44; Al 5.48 3.27 1.95; C 5.22 3.45 3.94; Al 2.39 8.71 1.91; C 2.64 8.76 3.92; Al 3.96 0.75 1.79; C 3.72 0.24 3.67; Al 4.81 7.16 1.86; C 4.87 6.76 3.82; Al -0.72 4.03 1.91; C -0.68 3.78 3.92; Al 7.22 5.64 1.79; C 7.60 6.06 3.67"}}], "denser_layers": "With 12 copies DFT's relaxations left no such layer: a copy broke up (7 starts). Beyond 10 in the cell further copies bind over 3.5 eV more weakly than a lone one in rev-vdW-DF2, so those rows are forced packings. A real layer may saturate well before that.", "lower_structures": ["In rev-vdW-DF2, with 11 in the cell, a start in which a copy broke up ended 1.51 eV a cell lower, so that layer is at best metastable."], "whether_the_methods_agree_on_further_copies": {"margin_eV": 0.05, "on_each_member's_sign": {"agree": 8, "disagree": 1}, "on_each_pair's_order": {"agree": 35, "disagree": 0, "too_close_to_tell": 1}}, "run_times": ["a search for a fragment's layers with the learned potential PET-MAD (154 atoms): 7,833 s on 16 vCPUs (Intel Xeon).", "anneals by molecular dynamics, and relaxations with a learned potential, and not DFT, 10 runs (89 to 144 atoms): 84 to 137 s each on one shared H100.", "relaxations with a learned potential, and not DFT, 10 runs (89 to 144 atoms): 1 to 4 s each on one shared H100.", "rev-vdW-DF2 relaxation of a slab in our DFT code, 42 runs (84 to 144 atoms): 51 to 2,272 s each on 16 vCPUs (AMD EPYC, Intel Xeon).", "rev-vdW-DF2 single point on a slab in our DFT code, with a search for lower electronic states, 11 runs (84 to 139 atoms): 37 to 1,070 s each on 16 vCPUs (AMD EPYC, Intel Xeon).", "r²SCAN+rVV10 single point on a slab in our DFT code, with a search for lower electronic states, 10 runs (84 to 139 atoms): 130 to 281 s each on 16 vCPUs (AMD EPYC, Intel Xeon).", "optB88-vdW single point on a slab in our DFT code, with a search for lower electronic states, 10 runs (84 to 139 atoms): 46 to 104 s each on 16 vCPUs (AMD EPYC, Intel Xeon).", "RPBE single point on a slab in our DFT code, with a search for lower electronic states, 10 runs (84 to 139 atoms): 27 to 130 s each on 16 vCPUs (AMD EPYC, Intel Xeon).", "rev-vdW-DF2 force constants of an adsorbate by finite differences in our DFT code, 9 runs (89 to 139 atoms): 380 to 1,192 s each on 16 vCPUs (AMD EPYC, Intel Xeon)."]}